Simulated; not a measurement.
{"formula": "Sr2Pt8As", "space_group": "Amm2", "property": "Bader charges", "method": {"name": "r²SCAN, with Bader's analysis of the density", "program": "our DFT code", "known_error": "In our tests on over 100 crystals, our DFT code's and VASP's mean charges of an element differed by 0.01 e in the median, and by about 0.3 e at most, in perchlorates, where our DFT code's match a calculation with all the electrons."}, "notes": ["Sites are numbered by element in the order of the structure's list, and are given only where an element's atoms differ by 0.05 e or more.", "A Bader charge is not an oxidation state: in a salt it's usually smaller, and in an alloy it also counts how the atoms share the space.", "Our own script averages the atoms' charges, and gives any maximum of the density on a bond between two like atoms of a non-metal or metalloid to those atoms.", "Electrons between the atoms, as in an electride, count as an atom's unless the density has a maximum there.", "The values leave out spin–orbit coupling."], "values": {"mean_charges_e": {"Sr": 1.47, "Pt": -0.4, "As": 0.25}, "charges_of_unlike_sites_e": {"Pt1": -0.38, "Pt2": -0.7, "Pt3": -0.36, "Pt4": -0.36, "Pt5": -0.33}, "mean_basin_volumes_Å3": {"Sr": 16.9, "Pt": 20.0, "As": 15.7}}, "structure": {"cell": {"a": 4.26, "b": 17.853, "c": 5.51}, "sites": [["Sr", "4d", 0, 0.1224, 0], ["Pt", "2a", 0, 0, 0.4949], ["Pt", "2b", 0.5, 0, 0.1546], ["Pt", "4d", 0, 0.2021, 0.4989], ["Pt", "4e", 0.5, 0.1133, 0.4972], ["Pt", "4e", 0.5, 0.249, 0.2455], ["As", "2b", 0.5, 0, 0.7333]], "relaxed_in": "r²SCAN", "starting_structure": "a calculated one, made by putting other elements into a structure from the Materials Project or the Crystallography Open Database and relaxing it with the learned potential PET-OMat"}, "ground_state": {"method": "r²SCAN", "program": "our DFT code", "energy_above_hull_meV_per_atom": 0, "magnetic_order": "none"}, "run_times": {"this_property": ["Our DFT code, r²SCAN single point with Bader charges (11 atoms, 432 k-points): 68 s on 4 vCPUs (AMD EPYC)."]}}